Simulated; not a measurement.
{"formula": "CoNi2", "space_group": "Immm", "property": "surface energy and work function", "of": {"face": "(0 0 1)", "termination": "Ni, with Co at 1.22 Å beneath it as cut"}, "method": {"name": "r²SCAN on a slab", "program": "dft", "known_error": "In our r²SCAN tests on four faces of Fe and Ni, work functions were 0.25 to 1.0 eV too low, and Fe's mean surface energy matched measurement; other magnets' are untested."}, "notes": ["The slab was started in the crystal's magnetic order, and no other was tried at the face.", "The surface stress is rough: in our test on one face of a metal, it went from 0.8 to 1.9 N/m with the mesh and the thickness.", "The moments are sizes, for each element's outermost atoms, however deep those lie. Each is within a sphere whose radius is about 0.4 of its atom's shortest bond, so a change in that bond at the face changes the value by that alone.", "The cut breaks 46.4 Ni–Ni (2.48 Å) and 23.2 Co–Ni (2.46 Å) bonds per nm², for the two new faces together.", "The slab is bare and stoichiometric. A learned potential (PET-OMat) chose its cut and starting positions, from which r²SCAN relaxed it. A reconstruction may have been missed, and no other thickness was tried.", "The remaining notes are on the crystal's structure and ground state.", "r²SCAN puts the magnetic metals Cr, Fe and Co too low in energy beside many of their compounds, so one that has been made can seem unstable, most of all where that element is among its competing phases.", "r²SCAN can give a metal moments that are too large, or that the real one lacks, and can choose the wrong order."], "structure": {"cell": {"a": 2.444, "b": 3.525, "c": 7.354}, "sites": [["Co", "2a", 0, 0, 0], ["Ni", "4i", 0, 0, 0.334]], "relaxed_in": "r²SCAN", "starting_structure": "a calculated one from the Alexandria database", "slab": {"atoms": 12, "thickness_A": 14.7, "surface_cell": {"a": 2.44, "b": 3.53, "gamma": 90.0}}}, "values": {"surface_energy_J_per_m2": 2.56, "work_function_eV": 4.5, "tensile_surface_stress_averaged_over_directions_N_per_m": 2.0, "outer_atoms_move_out_from_slab_middle_A": {"Ni": -0.08}, "moment_within_spheres_of_topmost_atoms_μB": {"Ni": 0.93, "Co": 2.02}, "their_moment_within_spheres_in_the_crystal_μB": {"Ni": 0.75, "Co": 2.03}}, "ground_state": {"method": "r²SCAN", "program": "dft", "energy_above_hull_meV_per_atom": 6, "magnetic_order": "ferromagnetic"}, "run_times": {"this_property": ["The learned potential PET-OMat, first guess at the structure, which DFT may not use (3 atoms): 10 s on 4 vCPUs (Intel Xeon).", "The learned potential PET-OMat, screening and relaxations of candidate slabs, 4 runs (at most 96 atoms): from 15 s (1 face) to 60 s (13 faces) on 16 vCPUs (AMD EPYC), summing to 2.1 min.", "r²SCAN relaxation in a fixed cell, 2 runs (spin-polarised, cell with vacuum, 4 steps): 88 s (12 atoms, 165 k-points) and 4.5 min (18 atoms, 90 k-points) on 4 vCPUs.", "r²SCAN relaxation in a fixed cell, 2 runs (spin-polarised, cell with vacuum, 4 steps): 25 s (12 atoms, 135 k-points) and 68 s (24 atoms, 75 k-points) on 16 vCPUs.", "r²SCAN single point, 4 runs (spin-polarised): from 89 s (3 atoms, 6,279 k-points) to 3.2 min (12 atoms, 368 k-points, cell with vacuum) on 4 vCPUs, summing to 9.4 min.", "r²SCAN single point, 3 runs (spin-polarised): from 20 s (6 atoms, 3,381 k-points) to 3.1 min (24 atoms, 161 k-points, cell with vacuum) on 16 vCPUs, summing to 3.9 min.", "r²SCAN single point (3 atoms, 6,831 k-points, spin-polarised): 84 s on 4 vCPUs (Intel Xeon 6975P-C).", "Together these used 3.2 vCPU-hours.", "These runs were for 4 cuts of its faces together."]}}